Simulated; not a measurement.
{"formula": "Ge2SbO6", "space_group": "C2/c", "property": "lattice thermal conductivity", "of": {"temperature_K": 300}, "method": {"name": "harmonic phonons by finite displacements in r²SCAN", "program": "Our DFT code for the forces and phonopy 4.13 for the interpolation, with our own scripts for the force constants and sums", "known_error": "In our tests of r²SCAN, 11 of 136 crystals with a measured structure had an imaginary mode, and in 7 crystals whose lowest mode was at 20i to 73i cm⁻¹, VASP's lay within 9 cm⁻¹ of it."}, "notes": ["The electrons are smeared by 0.15 eV, which weakens any anomaly that comes from the Fermi surface.", "In a metal an imaginary mode can depend on the functional: in our test on a compound without moments, one of about 70i cm⁻¹ in r²SCAN was a real 75 in PBEsol.", "The k-points can move a metal's low modes far: in our tests a denser mesh raised one by half in one metal, and made a large imaginary one real in another.", "Wavevectors q are in the reciprocal axes of the conventional cell.", "The values leave out spin–orbit coupling."], "caution": "Some of these results are doubtful; see the notes after them.", "values": {"conductivity_W_per_m_K": null}, "structure": {"cell": {"a": 10.108, "b": 9.346, "c": 5.695, "beta": 110.37}, "sites": [["Ge", "8f", 0.1947, 0.082, 0.2391], ["Sb", "4e", 0, 0.3871, 0.25], ["O", "8f", 0.1163, 0.4355, 0.6342], ["O", "8f", 0.1296, 0.0203, 0.4677], ["O", "8f", 0.1444, 0.2602, 0.1864]], "relaxed_in": "r²SCAN", "starting_structure": "a calculated one from the Materials Project"}, "ground_state": {"method": "r²SCAN", "program": "our DFT code", "energy_above_hull_meV_per_atom": 177, "magnetic_order": "none"}, "notes_on_the_results": {"notes": ["No conductivity was calculated, since the Boltzmann equation needs every phonon to be real.", "The imaginary modes weren't calculated again with more k-points, although too few can make one where the bands are steep.", "There are imaginary modes at 6 of the 6 wavevectors that were calculated. The lowest calculated mode is 497i cm⁻¹ at the zone-boundary point q = (1, 0, 0). It has 94% of its kinetic energy on O. O moves furthest. So the crystal, as calculated, would distort at 0 K.", "The remaining notes are on the crystal's structure and ground state.", "By the formula's charges, its Sb has a partly filled s shell, so in the real crystal those ions may split into two valences and open a gap. In our tests BaBiO₃, SrBiO₃ and BiO₂ were metals with one Bi site, but had gaps in lower forms with two."]}, "run_times": {"this_property": ["Our DFT code, r²SCAN single point, 125 runs: from 9 s (18 atoms, 192 k-points) to 2.4 min (36 atoms, 96 k-points) on 16 vCPUs, summing to 2.2 h.", "phonopy, phonon spectrum and thermal properties from given force constants (18 atoms): 2 s on 4 vCPUs (AMD EPYC).", "phonopy, phonon density of states from given force constants (18 atoms): 2 s on 4 vCPUs (AMD EPYC).", "Together these used 35 vCPU-hours."]}}